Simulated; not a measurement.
{"formula": "C2H5NaO6P2Zn", "space_group": "P2_1/c", "property": "spin–orbit splittings at the band edges", "method": {"name": "r²SCAN with spin–orbit coupling", "program": "dft", "known_error": "In our tests on 11 semiconductors with no atom heavier than tellurium, r²SCAN's split-off energies were typically 5% under the measured ones (in Carrier and Wei, arXiv:cond-mat/0403409), while its gaps are usually too narrow, and its spin splittings have had only one test against measurement (Sakano et al., arXiv:1205.3005)."}, "notes": ["The bands, and so the gap, were made self-consistent with spin–orbit coupling, with no atom moved.", "The crystal has an inversion, which with time reversal keeps every level twofold, so no band's spins are split.", "Coordinates of k are in the reciprocal axes of the conventional cell.", "The remaining notes are on the crystal's structure and ground state.", "The gap in r²SCAN+rVV10 is typically 20 to 30% too narrow, by our tests."], "values": {"r²SCAN_gap_without_the_coupling_eV": 5.46, "r²SCAN_gap_with_the_coupling_eV": 5.46, "valence_top_at": "zone-boundary point k = (0.5, 0, 0)", "conduction_bottom_at": "Γ", "valence_spin_splitting_meV": 0, "valence_spin_splitting_coefficient_α_eV_Å": 0, "conduction_spin_splitting_meV": 0, "conduction_spin_splitting_coefficient_α_eV_Å": 0}, "structure": {"cell": {"a": 5.235, "b": 16.1, "c": 9.866, "beta": 120.79}, "sites": [["Na", "4e", 0.2431, 0.1501, 0.3197], ["Zn", "4e", 0.4801, 0.6882, 0.3931], ["H", "4e", 0.0944, 0.5623, 0.5933], ["H", "4e", 0.2216, 0.6097, 0.7775], ["H", "4e", 0.2348, 0.5122, 0.9753], ["H", "4e", 0.2665, 0.1233, 0.675], ["H", "4e", 0.3825, 0.093, 0.869], ["C", "4e", 0.2525, 0.6078, 0.6759], ["C", "4e", 0.4265, 0.0842, 0.7727], ["P", "4e", 0.1563, 0.7082, 0.5811], ["P", "4e", 0.3345, 0.5231, 0.2192], ["O", "4e", 0.0152, 0.5382, 0.1723], ["O", "4e", 0.1478, 0.2355, 0.9459], ["O", "4e", 0.1476, 0.7005, 0.4231], ["O", "4e", 0.3802, 0.5425, 0.0753], ["O", "4e", 0.3987, 0.7309, 0.19], ["O", "4e", 0.4336, 0.0756, 0.1447]], "relaxed_in": "r²SCAN+rVV10", "starting_structure": "a measured one from the Crystallography Open Database"}, "ground_state": {"method": "r²SCAN+rVV10", "program": "dft", "energy_above_hull_meV_per_atom": 30, "magnetic_order": "none"}, "notes_on_the_results": {"notes": ["Without the coupling, neither edge is a threefold level that lies clear of the other bands, so no split-off energy is given."]}, "run_times": {"this_property": ["r²SCAN single point, 2 runs (68 atoms): 12 s (12 k-points) and 19 s (56 k-points) on 16 vCPUs (AMD EPYC).", "r²SCAN single point with band energies, 3 runs (68 atoms, 12 k-points): from 13 s (bands at 10 k-points) to 27 s (bands at 47 k-points) on 16 vCPUs (AMD EPYC), summing to 55 s.", "r²SCAN+SOC single point with band energies (68 atoms, 12 k-points, with a search for the band edges over many further k-points): 45 s on 16 vCPUs (AMD EPYC).", "Together these used 35 vCPU-minutes."]}}